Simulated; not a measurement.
{"formula": "Rb2BaZn2O4", "space_group": "C2/m", "property": "orbital make-up of the electronic states", "method": {"name": "r²SCAN, with Löwdin's projections of the states", "program": "our DFT code", "known_error": "In our tests on 61 crystals, our DFT code and VASP agreed within 0.05 eV on a centre and 1 point on a share nine times in ten, but another choice of orbitals often changes a share by 10 to 60% of itself, and typically moves a centre by 0.1 eV, or by 0.3 for an early metal's d and 0.7 for a metal's p."}, "notes": ["Our DFT code projects the states on free atoms' orbitals, made orthogonal by Löwdin's method, and our own script averages over energy, so counts and shares are approximate.", "A shell's centre is the mean energy of the middle 80% of its filled states, over all its element's atoms, and its marks are the means around their 10% and 90% points. Its count includes its share of the bonds, so a formally empty shell has one too.", "What a shell has below the lowest energy that is counted, as in the 2s bands of N, O and F, is left out, so its count can be short.", "In our tests against measurement (in arXiv:1505.05245 and arXiv:2007.11150), r²SCAN put the d states of Zn and Cd 1.6 to 3.2 eV too high.", "The shares of the highest filled and the lowest empty state are means over any states that are degenerate with them. Those within 0.3 eV can differ, since a flatter band nearby can outweigh that state.", "The empty d shell of Ba is projected on for the shares, and not for the counts.", "The d shell of Ba is wide enough to take in part of the neighbours' states, so its weight in the filled states can be too high.", "These states are calculated without spin–orbit coupling, which would split Ba 5p and Rb 4p.", "The remaining notes are on the crystal's structure and ground state.", "The gap of an oxide of Zn, Cd, In or tetravalent Sn in r²SCAN is often half the real one."], "caution": "Some of these results are doubtful; see the notes after them.", "structure": {"cell": {"a": 12.771, "b": 3.766, "c": 9.623, "beta": 132.02}, "sites": [["Rb", "4i", 0.1572, 0, 0.7603], ["Ba", "2a", 0, 0, 0], ["Zn", "4i", 0.357, 0, 0.6286], ["O", "4i", 0.2316, 0, 0.3623], ["O", "4i", 0.4525, 0, 0.1482]], "relaxed_in": "r²SCAN", "starting_structure": "a calculated one from the Alexandria database"}, "values": {"filled_shells": {"Rb 4p": {"electrons_per_atom": 6.0, "centre_eV": -10.42, "lower_mark_eV": -10.9, "upper_mark_eV": -10.2}, "Ba 5p": {"electrons_per_atom": 5.9, "centre_eV": -10.72, "lower_mark_eV": -11.2, "upper_mark_eV": -9.3}, "Zn 3d": {"electrons_per_atom": 9.9, "centre_eV": -5.05, "lower_mark_eV": -5.4, "upper_mark_eV": -3.4}, "O 2p": {"electrons_per_atom": 5.4, "centre_eV": -1.46, "lower_mark_eV": -4.3, "upper_mark_eV": -0.3}}, "shares_within_0.3_eV_of_the_valence_band_top_percent": {"O 2p": 86, "Zn 3d": 8, "Ba 5d": 1, "the rest": 6}, "shares_within_0.3_eV_of_the_conduction_band_bottom_percent": {"O 2p": 9, "Ba 5d": 3, "Zn 3d": 2, "the rest": 86}, "shares_of_the_highest_filled_state_percent": {"O 2p": 87, "Zn 3d": 7, "the rest": 5}, "shares_of_the_lowest_empty_state_percent": {"O 2p": 6, "Ba 5d": 3, "Zn 3d": 2, "the rest": 89}}, "ground_state": {"method": "r²SCAN", "program": "our DFT code", "energy_above_hull_meV_per_atom": 41, "magnetic_order": "none"}, "notes_on_the_results": {"notes": ["Energies are from the valence-band top, and states are counted down to −12 eV, or −17 for Rb 4p, Ba 5p and Zn 3d. A shell may have gaps between its marks, so its centre is a mean and needn't be a level. Weight in a distant band can pull a mark far out, and the centre too.", "The highest energy at which Rb 4p holds most of the states is −10.03 eV, and the next band begins 4.55 eV above that. The highest energy at which Ba 5p holds most of the states is −10.93 eV, with no empty range between that and the next filled states.", "The rest of the states lies in shells that aren't named, such as most elements' outer s, or in no orbital, as between the atoms. At the conduction-band bottom it is so large that the named shells are a poor description. Most metals' empty p shells aren't projected on, so their neighbours' counts and shares take in part of that weight."]}, "run_times": {"this_property": ["Our DFT code, r²SCAN single point with density of states, 2 runs (9 atoms, 7×7×7 k-mesh, 16×16×16 k-mesh for the density of states): 34 to 75 s each on 16 vCPUs.", "Of these, the runs added for the analysis of the shells (methods run: r²SCAN) used 20 vCPU-minutes.", "Of these, the runs added for the analysis of the band edges (methods run: r²SCAN) used 9.1 vCPU-minutes.", "A calculation may also rest on runs that weren't added for it."]}}